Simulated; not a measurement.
{"formula": "BaFe2(PO4)2", "space_group": "P1", "property": "magnetic ground state among collinear orders", "method": {"name": "r²SCAN+U (U = 2.5 eV on Fe)", "program": "dft", "known_error": "On oxides and halides with a U in our tests, it told rightly whether a magnet has a net moment or is an antiferromagnet in 158 of 184, missed measured ordered moments by 0.3 μB on average, and gave an order to 10 of 11 that really have none. Its competing phases and elements may have used one too. Put on one zero, their energies agreed within 0.13 meV per atom in nine of ten, but about one magnetic run in fifty ended in another state."}, "notes": ["The moments are spins alone, and a site's is that within a sphere whose radius is about 0.4 of its atom's shortest bond.", "A label such as Fe1 counts that element's sites, in the structure's order.", "In our tests on oxides, the gap in r²SCAN with a U missed measured ones by 0.5 eV on average, and was about as often too wide as too narrow.", "With a U, an order of the d orbitals can distort a crystal far more than it really does."], "caution": "Some of these results are doubtful; see the notes after them.", "structure": {"cell": {"a": 4.882, "b": 4.886, "c": 8.27, "alpha": 73.25, "beta": 73.7, "gamma": 60.16}, "sites": [["Ba", "1a", 0, 0, 0], ["Fe", "1a", 0.1728, 0.1665, 0.4898], ["Fe", "1a", 0.8265, 0.8405, 0.5106], ["P", "1a", 0.4232, 0.4301, 0.7279], ["P", "1a", 0.5822, 0.5793, 0.2728], ["O", "1a", 0.1552, 0.4438, 0.6528], ["O", "1a", 0.2579, 0.853, 0.3394], ["O", "1a", 0.3497, 0.3614, 0.9215], ["O", "1a", 0.4347, 0.7568, 0.6679], ["O", "1a", 0.5769, 0.2495, 0.3419], ["O", "1a", 0.6369, 0.6411, 0.0791], ["O", "1a", 0.7536, 0.1609, 0.665], ["O", "1a", 0.8579, 0.5733, 0.3352]], "relaxed_in": "r²SCAN+U (U = 2.5 eV on Fe)", "starting_structure": "a calculated one from the Materials Project"}, "values": {"magnetic_order": "antiferromagnetic", "kind_of_order_is_decided_in_this_method": true, "net_moment_μB_per_formula_unit": 0.0, "site_moments_μB": {"Fe1": [3.46, -3.46], "Fe2": [3.47, -3.47], "O2": [0.05, -0.05], "O7": [0.04, -0.04], "O4": [0.04, -0.04], "O5": [0.05, -0.05]}, "list_of_orders": [{"order": "the ground state's order (spins opposed in none of the Fe1–Fe2 pairs at 2.78 Å, all at 2.93 Å and all at 7.97 Å)", "energy_meV_per_magnetic_atom": -6.6}, {"order": "spins opposed in none of the Fe1–Fe2 pairs at 2.78 Å, all at 2.93 Å and none at 7.97 Å", "energy_meV_per_magnetic_atom": -6.6}, {"order": "spins opposed in none of the Fe1–Fe2 pairs at 2.78 Å, none at 2.93 Å and all at 7.97 Å", "energy_meV_per_magnetic_atom": 0.0}, {"order": "parallel spins", "energy_meV_per_magnetic_atom": 0}, {"order": "spins opposed in all of the Fe1–Fe2 pairs at 2.78 Å, all at 2.93 Å and all at 7.97 Å", "energy_meV_per_magnetic_atom": 24}]}, "ground_state": {"method": "r²SCAN+U", "program": "dft", "energy_above_hull_meV_per_atom": 0}, "notes_on_the_results": {"notes": ["By their coarse meshes of k-points, the list's energies can be several meV off.", "The crystal's relaxation began in space group P-1 with 13 atoms in the primitive cell, and didn't keep that symmetry.", "Spins are parallel out to 2.80 Å, and opposed in all of the Fe1–Fe2 pairs at 2.89 Å. The spins form (011) layers 1.2 to 2.8 Å apart, two up and two down.", "This is the lowest state found from 17 collinear starts. The list's distances and energies, per Fe, are from rougher runs with fewer k-points, on the structure relaxed from parallel spins. With the two compared states relaxed and with the full k-points, this state lies 7.8 meV per Fe below parallel spins. The list leaves out further states, from +6.9 up.", "The electrons with a U may settle in several states, and this is the lowest that a search found in this cell. The orbitals with a U have less symmetry than the starting structure, and the atoms were free to follow."]}}